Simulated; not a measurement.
{"formula": "La4NSeS2", "space_group": "P2/m", "property": "relaxed structure and formation energy", "method": {"name": "r²SCAN", "program": "dft", "known_error": "On compounds other than oxides and halides in our tests, it missed measured formation enthalpies by 0.06 eV per atom and volumes by 1.6% on average. Its competing phases and elements may have used any of our builds. Put on one zero, their energies agreed within 0.13 meV per atom in nine of ten, but about one magnetic run in fifty ended in another state."}, "notes": ["A learned potential took the relaxation's first steps, and DFT finished it. No distortion of lower symmetry was looked for, except any that an order of spins or orbitals brings, so the crystal may be unstable against one.", "The hull is built from a list of measured and predicted phases of these elements, in the same method. Most of those were relaxed by a learned potential and then loosely by DFT, which in a few left the potential's cell as it was.", "The states at the Fermi level are averaged over about 0.1 eV.", "A label such as La1 counts that element's sites, in the structure's order.", "Our list of phases has no other structure of this formula, so none was compared."], "values": {"formation_energy_eV_per_atom": -2.105, "energy_above_hull_meV_per_atom": 68, "cohesive_energy_eV_per_atom": 5.72, "band_gap_eV": 0.0, "states_at_fermi_level_per_eV_per_atom": 0.45, "unenhanced_sommerfeld_coefficient_mJ_per_K2_per_mol_of_atoms": 1.06, "density_g_per_cm3": 6.01, "volume_Å3_per_atom": 24.6, "magnetic_order": "none", "dimensions_of_bonding": 3, "is_polar": false, "nearest_neighbours_Å": {"La–N": 2.69, "La–S": 2.86, "La–Se": 2.97}, "neighbours": {"La1": "1 N at 2.69 Å, 3 S (2 at 2.86 and 1 at 3.14 Å), 2 Se at 2.97 Å and 7 La at 3.79 to 4.06 Å [LaNS₃Se₂ octahedron, angles 84 to 95°]", "La2": "2 N at 2.73 Å, 3 S (1 at 2.87 and 2 at 3.10 Å), 1 Se at 2.98 Å and 5 La (1 at 3.65, 2 at 3.79 and 2 at 3.87 Å) [LaN₂S₃Se octahedron, angles 82 to 96°]", "N": "6 La (2 at 2.69 and 4 at 2.73 Å)", "Se": "6 La (4 at 2.97 and 2 at 2.98 Å)", "S1": "6 La (4 at 2.86 and 2 at 2.87 Å)", "S2": "6 La (4 at 3.10 and 2 at 3.14 Å)"}, "lowest_mixture_of_other_formulas": [{"formula": "La2SeS", "space_group": "R-3m", "share_of_atoms": 0.5, "formation_energy_eV_per_atom": -2.348, "structure_is_from": "Alexandria"}, {"formula": "La3N2S", "space_group": "P-3m1", "share_of_atoms": 0.375, "formation_energy_eV_per_atom": -1.852, "structure_is_from": "OQMD"}, {"formula": "LaS", "space_group": "Fm-3m", "share_of_atoms": 0.125, "formation_energy_eV_per_atom": -2.435, "structure_is_from": "the Materials Project"}], "energy_above_that_mixture_meV_per_atom": 68}, "structure": {"cell": {"a": 7.087, "b": 4.059, "c": 7.231, "beta": 108.92}, "sites": [["La", "2m", 0.2399, 0, 0.7782], ["La", "2n", 0.2232, 0.5, 0.215], ["N", "1a", 0, 0, 0], ["Se", "1f", 0, 0.5, 0.5], ["S", "1e", 0.5, 0.5, 0], ["S", "1g", 0.5, 0, 0.5]], "relaxed_in": "r²SCAN", "before_relaxation": {"source": "a calculated one from the Alexandria database", "space_group": "P2/m", "cell": {"a": 7.081, "b": 4.05, "c": 7.235, "beta": 108.8}, "sites": [["La", "2m", 0.2409, 0, 0.7782], ["La", "2n", 0.2237, 0.5, 0.2153], ["N", "1a", 0, 0, 0], ["Se", "1f", 0, 0.5, 0.5], ["S", "1e", 0.5, 0.5, 0], ["S", "1g", 0.5, 0, 0.5]]}}, "notes_on_the_results": {"notes": ["Through its 1 N, 2 Se and 3 S, La1 shares edges with 12 La, and corners with 6 La (La–N/S/Se–La 180°). Through its 2 N, 1 Se and 3 S, La2 shares edges with 12 La, and corners with 6 La (La–N/S/Se–La 180°).", "The formation energy is relative to double hcp La, N₂ molecules, trigonal Se and orthorhombic S₈.", "No lower state came from starting with parallel spins."]}, "run_times": {"relaxation_and_ground_state": ["The learned potential PET-MAD, first guess at the structure, which DFT may not use (8 atoms): 15 s on 4 vCPUs (Intel Xeon).", "r²SCAN single point, 4 runs (8 atoms): from 15 s (54 k-points, spin-polarised) to 31 s (168 k-points, spin-polarised, light settings) on 4 vCPUs, summing to 95 s.", "r²SCAN single point (8 atoms, 420 k-points): 7 s on 16 vCPUs (AMD EPYC).", "r²SCAN relaxation (8 atoms, 200 k-points, 4 steps): 11 s on 16 vCPUs (AMD EPYC).", "r²SCAN single point with band energies (8 atoms, 240 k-points, bands at 324 k-points): 11 s on 16 vCPUs (AMD EPYC).", "Together these used 15 vCPU-minutes."]}}